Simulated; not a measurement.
{"formula": "Ba2Sr3Ga4", "space_group": "P2_1/c", "property": "electric field gradients and quadrupole couplings", "method": {"name": "r²SCAN", "program": "dft", "known_error": "In our tests on 74 crystals, 83 quadrupole couplings of various elements lay typically 10% from the measured ones, and within 25% four times in five, though small ones can be far off."}, "notes": ["The gradients are for atoms at rest. Vzz is the tensor's principal value of largest size. A coupling is the size of eQVzz/h, for the isotope's tabulated quadrupole moment Q (Stone, IAEA, INDC(NDS)-0833, 2021). A site's number counts its element's sites in the structure's order."], "caution": "Some of these results are doubtful; see the notes after them.", "structure": {"cell": {"a": 8.686, "b": 8.67, "c": 8.928, "beta": 103.61}, "sites": [["Ba", "4e", 0.2904, 0.1839, 0.3688], ["Sr", "2a", 0, 0, 0], ["Sr", "4e", 0.2604, 0.6863, 0.2468], ["Ga", "4e", 0.0031, 0.5989, 0.9046], ["Ga", "4e", 0.4124, 0.5241, 0.5853]], "relaxed_in": "r²SCAN", "starting_structure": "a calculated one from the Alexandria database"}, "values": {"sites": {"Ba": {"Vzz_1e21_V_per_m2": -9.22, "asymmetry": 0.8, "isotope": "137Ba", "quadrupole_coupling_size_MHz": 52.6, "highest_NQR_line_MHz": 29.0}, "Sr1": {"Vzz_1e21_V_per_m2": -2.56, "asymmetry": 0.29, "isotope": "87Sr", "quadrupole_coupling_size_MHz": 18.9, "highest_NQR_line_MHz": 3.13}, "Sr2": {"Vzz_1e21_V_per_m2": 4.05, "asymmetry": 0.96, "isotope": "87Sr", "quadrupole_coupling_size_MHz": 29.9, "highest_NQR_line_MHz": 4.59}, "Ga1": {"Vzz_1e21_V_per_m2": -9.38, "asymmetry": 0.38, "Vzz_axis": "towards a neighbouring Ga", "isotope": "69Ga", "quadrupole_coupling_size_MHz": 38.8, "highest_NQR_line_MHz": 19.8}, "Ga2": {"Vzz_1e21_V_per_m2": -8.55, "asymmetry": 0.37, "Vzz_axis": "towards a neighbouring Ga", "isotope": "69Ga", "quadrupole_coupling_size_MHz": 35.3, "highest_NQR_line_MHz": 18.1}}}, "ground_state": {"method": "r²SCAN", "program": "dft", "energy_above_hull_meV_per_atom": 37, "magnetic_order": "none"}, "notes_on_the_results": {"notes": ["By Löwdin's projections, Ga1's p orbital along the axis of Vzz holds 0.88 electrons, and the two across it 0.76 each on average; Ga2's p orbital along the axis of Vzz holds 0.88 electrons, and the two across it 0.78 each on average. These counts move charge from anions to cations, so they compare only between sites with like neighbours, and to about 0.03 electron. In our tests an imbalance of under 0.2 electron followed the gradient poorly.", "At Ba, Sr1 and Sr2, a coarser mesh of k-points may change the gradient by up to a quarter, or by 0.04 × 10²¹ V/m² where it is small.", "Where the asymmetry is near 1, Vzz's sign and axis say little."]}, "run_times": {"this_property": ["r²SCAN single point with electric field gradients, 2 runs (18 atoms): 20 s (144 k-points) and 26 s (300 k-points) on 16 vCPUs (AMD EPYC).", "r²SCAN single point (18 atoms, 144 k-points): 37 s on 16 vCPUs (AMD EPYC).", "Together these used 22 vCPU-minutes."]}}